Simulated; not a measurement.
{"formula": "Zr6CuSn2", "space_group": "P-62m", "property": "relaxed structure and formation energy", "method": {"name": "r²SCAN", "program": "dft", "known_error": "On alloys and other crystals with few anions or none in our tests, it missed measured formation enthalpies by 0.05 eV per atom and volumes by 1.5% on average. Its competing phases and elements may have used any of our builds. Put on one zero, their energies agreed within 0.13 meV per atom in nine of ten, but about one magnetic run in fifty ended in another state."}, "notes": ["A learned potential took the relaxation's first steps, and DFT finished it. No distortion of lower symmetry was looked for, except any that an order of spins or orbitals brings, so the crystal may be unstable against one.", "The values with spin–orbit coupling rest on a further run, with no atom moved. All the others leave it out.", "The hull is built from a list of measured and predicted phases of these elements, in the same method. Most of those were relaxed by a learned potential and then loosely by DFT, which in a few left the potential's cell as it was.", "In our tests the cohesive energies of 22 transition metals missed by 0.4 eV per atom on average, and a compound carries its elements' errors in proportion.", "The states at the Fermi level are averaged over about 0.1 eV.", "A label such as Zr1 counts that element's sites, in the structure's order.", "The formation energy is relative to ω-Zr (lower in r²SCAN than its usual form), fcc Cu and grey Sn.", "Our list of phases has no other structure of this formula, so none was compared.", "r²SCAN puts grey tin, the reference for Sn, about 0.1 eV per atom too far below white tin, the metal (against the real difference in Mehl et al., arXiv:2010.07168). So a metal's formation energy can be about 0.1 eV too high for each Sn atom, as our fit to measured intermetallics also finds, with a wide scatter. That changes its energy above the hull only where elemental Sn is a competing phase."], "structure": {"cell": {"a": 7.834, "c": 3.696}, "sites": [["Zr", "3f", 0.3989, 0, 0], ["Zr", "3g", 0.754, 0, 0.5], ["Cu", "1a", 0, 0, 0], ["Sn", "2d", "1/3", "2/3", 0.5]], "relaxed_in": "r²SCAN", "before_relaxation": {"source": "a calculated one from the Alexandria database", "space_group": "P-62m", "cell": {"a": 7.879, "c": 3.685}, "sites": [["Zr", "3f", 0.3981, 0, 0], ["Zr", "3g", 0.7511, 0, 0.5], ["Cu", "1a", 0, 0, 0], ["Sn", "2d", "1/3", "2/3", 0.5]]}}, "values": {"formation_energy_eV_per_atom": -0.406, "energy_above_hull_meV_per_atom": 12, "cohesive_energy_eV_per_atom": 5.36, "band_gap_eV": 0.0, "states_at_fermi_level_per_eV_per_atom": 0.86, "unenhanced_sommerfeld_coefficient_mJ_per_K2_per_mol_of_atoms": 2.02, "density_g_per_cm3": 7.17, "volume_Å3_per_atom": 21.82, "magnetic_order": "none", "formation_energy_with_spin_orbit_eV_per_atom": -0.408, "band_gap_with_spin_orbit_eV": 0.0, "states_at_fermi_level_with_spin_orbit_per_eV_per_atom": 0.86, "dimensions_of_bonding": 3, "is_polar": false, "nearest_neighbours_Å": {"Zr–Cu": 2.67, "Zr–Sn": 3.01}, "neighbours": {"Zr1": "4 Sn at 3.03 Å, 1 Cu at 3.12 Å and 8 Zr (4 at 3.30, 2 at 3.34 and 2 at 3.70 Å)", "Zr2": "2 Cu at 2.67 Å (88° apart), 2 Sn at 3.01 Å and 10 Zr (4 at 3.30, 4 at 3.34 and 2 at 3.70 Å)", "Cu": "9 Zr (6 at 2.67 and 3 at 3.12 Å)", "Sn": "9 Zr (3 at 3.01 and 6 at 3.03 Å)"}, "shortest_distances_of_other_pairs_Å": {"Cu–Cu": 3.7, "Sn–Sn": 3.7}, "lowest_mixture_of_other_formulas": [{"formula": "Zr5Sn3", "space_group": "P6_3/mcm", "share_of_atoms": 0.593, "formation_energy_eV_per_atom": -0.633, "structure_is_from": "the Materials Project"}, {"formula": "Zr2Cu", "space_group": "I4/mmm", "share_of_atoms": 0.333, "formation_energy_eV_per_atom": -0.128, "structure_is_from": "the Materials Project"}, {"formula": "Zr", "share_of_atoms": 0.074}], "energy_above_that_mixture_meV_per_atom": 12}, "notes_on_the_results": {"notes": ["The relaxed crystal is itself among the listed phases, one from Alexandria.", "No lower state came from starting with parallel or opposed spins."]}, "run_times": {"relaxation_and_ground_state": ["The learned potential PET-MAD, first guess at the structure, which DFT may not use (9 atoms): 11 s on 4 vCPUs (AMD EPYC).", "r²SCAN single point, 13 runs (9 atoms): from 15 s (250 k-points, light settings) to 40 s (250 k-points, spin-polarised, light settings) on 4 vCPUs (AMD EPYC), summing to 5.7 min.", "r²SCAN single point, 4 runs (18 atoms, spin-polarised, light settings): from 22 s (5×5×5 k-mesh) to 39 s (180 k-points) on 16 vCPUs (AMD EPYC), summing to 2.0 min.", "r²SCAN relaxation (9 atoms, 250 k-points, 5 steps): 27 s on 4 vCPUs (AMD EPYC).", "r²SCAN single point with band energies (9 atoms, 275 k-points, bands at 132 k-points): 13 s on 16 vCPUs (AMD EPYC).", "r²SCAN single point with density of states (9 atoms, 128 k-points, 1,024-point k-mesh for the density of states): 22 s on 4 vCPUs (AMD EPYC).", "r²SCAN+SOC single point with density of states (9 atoms, 128 k-points, 1,024-point k-mesh for the density of states): 24 s on 16 vCPUs (AMD EPYC).", "Together these used 68 vCPU-minutes."]}}